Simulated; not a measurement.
{"formula": "C5H12F5N2P", "space_group": "Cc", "property": "band gap", "method": {"name": "HSE06, without phonons or spin–orbit coupling, but for the values that name the coupling", "program": "dft", "known_error": "In our tests on crystals of molecules or rare-gas atoms, HSE06's gap was 2 to 4.6 eV narrower than our G₀W₀'s and 3.8 narrower than one measured band gap, though 0.3 above one edge of absorption."}, "notes": ["HSE06's band edges were sought on its k-mesh, at points where the ground state's bands lie at or near their edges, and where its own levels pointed to a narrower gap. So a place that symmetry doesn't fix is usually taken from those bands, and is only rough.", "Coordinates of k are in the reciprocal axes of the conventional cell."], "structure": {"cell": {"a": 5.974, "b": 13.59, "c": 10.386, "beta": 98.15}, "sites": [["C", "4a", 0, 0.0371, 0], ["C", "4a", 0.0727, 0.2048, 0.9267], ["C", "4a", 0.145, 0.3852, 0.4023], ["C", "4a", 0.2167, 0.448, 0.8425], ["C", "4a", 0.2424, 0.1547, 0.1416], ["H", "4a", -0.0219, 0.4162, 0.4077], ["H", "4a", 0.0031, 0.1771, 0.8316], ["H", "4a", 0.0694, 0.419, 0.881], ["H", "4a", 0.1407, 0.3514, 0.3066], ["H", "4a", 0.1742, 0.2235, 0.174], ["H", "4a", 0.1638, 0.4749, 0.7439], ["H", "4a", 0.1854, 0.3304, 0.4781], ["H", "4a", 0.2425, 0.2328, 0.922], ["H", "4a", 0.2441, 0.1002, 0.2171], ["H", "4a", 0.3433, 0.3915, 0.8406], ["H", "4a", 0.4136, 0.1691, 0.1211], ["H", "4a", 0.4707, 0.235, 0.4562], ["P", "4a", 0.1405, 0.0801, 0.5786], ["N", "4a", 0.0971, 0.1253, 0.0228], ["N", "4a", 0.3044, 0.4674, 0.4206], ["F", "4a", 0.1194, 0.0384, 0.7233], ["F", "4a", 0.1657, 0.1241, 0.4351], ["F", "4a", 0.2584, 0.1795, 0.6433], ["F", "4a", 0.3882, 0.0302, 0.5842], ["F", "4a", 0.3951, 0.3685, 0.0744]], "relaxed_in": "r²SCAN+rVV10", "starting_structure": "a measured one from the Crystallography Open Database"}, "values": {"band_gap_eV": 4.94, "gap_type": "indirect", "valence_top_at": "Γ", "conduction_bottom_at": "near k = (0.46, 0, 0.02)", "least_direct_gap_eV": 5.02, "least_direct_gap_at": "near k = (0.29, 0, 0.08)", "band_gap_with_spin_orbit_eV": 4.94}, "ground_state": {"method": "r²SCAN+rVV10", "program": "dft", "energy_above_hull_meV_per_atom": 154, "band_gap_eV": 3.89, "magnetic_order": "none"}, "notes_on_the_results": {"notes": ["Spin–orbit coupling doesn't change the gap in r²SCAN on this structure, and so is taken not to change HSE06's.", "The remaining notes are on the crystal's structure and ground state.", "Its volume ends 8% smaller than in the measured structure from which it began. The calculation leaves out thermal and zero-point expansion."]}, "run_times": {"this_property": ["HSE06 single point with band energies (50 atoms, 20 k-points, bands at 5 k-points): 53 s on 16 vCPUs (Intel Xeon).", "r²SCAN single point, 2 runs (50 atoms): 11 s (24 k-points) and 21 s (108 k-points) on 16 vCPUs (Intel Xeon).", "r²SCAN single point with band energies, 2 runs (50 atoms, 24 k-points): 26 s (bands at 45 k-points) and 27 s (bands at 25 k-points) on 16 vCPUs (Intel Xeon).", "r²SCAN+SOC single point with band energies (50 atoms, 24 k-points, with a search for the band edges over many further k-points): 64 s on 16 vCPUs (AMD EPYC).", "Together these used 54 vCPU-minutes.", "Of these, the runs added for a study of the band edges with spin–orbit coupling (methods run: r²SCAN, r²SCAN+SOC) used 40 vCPU-minutes.", "A calculation may also rest on runs that weren't added for it."]}}